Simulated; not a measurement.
{"formula": "Ba3InGaSi2", "space_group": "Imm2", "property": "Bader charges", "method": {"name": "r²SCAN, with Bader's analysis of the density", "program": "our DFT code", "known_error": "In our tests on over 100 crystals, our DFT code's and VASP's mean charges of an element differed by 0.01 e in the median, and by about 0.3 e at most, in perchlorates, where our DFT code's match a calculation with all the electrons."}, "notes": ["Sites are numbered by element in the order of the structure's list, and are given only where an element's atoms differ by 0.05 e or more.", "A Bader charge is not an oxidation state: in a salt it's usually smaller, and in an alloy it also counts how the atoms share the space.", "Our own script averages the atoms' charges, and gives any maximum of the density on a bond between two like atoms of a non-metal or metalloid to those atoms.", "Electrons between the atoms, as in an electride, count as an atom's unless the density has a maximum there."], "structure": {"cell": {"a": 4.372, "b": 5.124, "c": 20.206}, "sites": [["Ba", "2a", 0, 0, 0], ["Ba", "2a", 0, 0, 0.3689], ["Ba", "2b", 0, 0.5, 0.6789], ["In", "2b", 0, 0.5, 0.2461], ["Ga", "2b", 0, 0.5, 0.1147], ["Si", "2a", 0, 0, 0.5491], ["Si", "2a", 0, 0, 0.8217]], "relaxed_in": "r²SCAN", "starting_structure": "a calculated one from the Open Quantum Materials Database"}, "values": {"mean_charges_e": {"Ba": 1.18, "In": -0.41, "Ga": -0.51, "Si": -1.32}, "charges_of_unlike_sites_e": {"Si1": -1.29, "Si2": -1.34}, "mean_basin_volumes_Å3": {"Ba": 31.2, "In": 30.7, "Ga": 26.1, "Si": 37.9}}, "ground_state": {"method": "r²SCAN", "program": "our DFT code", "energy_above_hull_meV_per_atom": 38, "magnetic_order": "none"}, "run_times": {"this_property": ["Our DFT code, r²SCAN single point with Bader charges (7 atoms, 384 k-points): 25 s on 4 vCPUs (AMD EPYC)."]}}